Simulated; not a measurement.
{"formula": "TiS3", "space_group": "P2_1/m", "property": "the electronic and static permittivities, Born charges and optical vibrations at Γ", "method": {"name": "the dielectric response, starting from the crystal as relaxed in r²SCAN+D3", "program": "our DFT code", "run_in": "r²SCAN+D3", "as_run": ["Our DFT code calculated the response to a field and the vibrations at Γ by perturbation theory in r²SCAN+D3, for the relaxed crystal. The k-mesh may be coarse for the vibrations. It wasn't refined further, since a small error in their forces would change the static permittivity by under 4%."], "by_quantity": ["birefringence: r²SCAN+D3, of the electrons alone, at long wavelengths; in size", "refractive index: r²SCAN+D3, of the electrons alone, at long wavelengths"], "in_general": "Perturbation theory gives the electronic permittivity and, except in most magnets, the Born charges. Where it can't take the ground state's functional, another stands in. Harmonic vibrations give the ions' part. Against measurements, r²SCAN's electronic permittivity was typically 5% off (HSE06's 2%), at worst 31% high or 66% low, and the top frequency 3%. Across 120 crystals, r²SCAN's static permittivity was typically 4% off below 20, and 21% above. Our DFT code gives the electrons' response and force constants. A repeat uses VASP. Our own scripts take slopes where runs give only forces or Berry phases, impose symmetry and sum rules, find the modes, and apply Gonze and Lee's formulas.", "caveats": ["In our tests r²SCAN's ε∞ was 7% above measurement in GaAs, but 29% in Cu₂O, whose band edge has d states."]}, "caution": "Some of these results are doubtful; see the notes after them.", "structure": {"cell": {"a": 4.979, "b": 3.396, "c": 8.781, "beta": 97.34}, "sites": [["Ti", "2e", 0.216, 0.25, 0.3471], ["S", "2e", 0.0289, 0.25, 0.8226], ["S", "2e", 0.6218, 0.25, 0.8265], ["S", "2e", 0.7382, 0.25, 0.4497]], "relaxed_in": "r²SCAN+D3", "starting_structure": "a measured one from the Crystallography Open Database"}, "values": {"electronic_permittivity": 9.82, "static_permittivity": 13.6, "refractive_index": 3.133, "birefringence": 1.044, "lowest_optical_vibration_at_Γ_in_cm⁻¹": 88, "highest_vibration_at_Γ_without_the_longitudinal_shift_in_cm⁻¹": 573, "highest_vibration_at_Γ_with_the_longitudinal_shift_in_cm⁻¹": 573}, "notes_on_the_results": {"notes": ["Our DFT code calculated the response to a field and the vibrations at Γ by perturbation theory in r²SCAN+D3, for the relaxed crystal. The k-mesh may be coarse for the vibrations. It wasn't refined further, since a small error in their forces would change the static permittivity by under 4%.", "Electronic permittivity ε∞, with the ions held: 13.01 along b, and from 6.56 to 9.88 in the plane of a and c, with a mean of 9.82. Well below the gap and above the vibrations, the mean gives a refractive index of 3.133, and the birefringence is 1.044. Light that passes straight through the layers has indices of 3.144 and 3.607, which differ by 0.463. In r²SCAN+D3, whose gaps are usually too narrow, the least direct gap is only 0.52 eV, so the index and the figures that follow from it may be too large. In our tests r²SCAN's ε∞ was 7% above measurement in GaAs, but 29% in Cu₂O, whose band edge has d states.", "Born charges in e, as means over directions: Ti +3.12 (principal values +1.51, +2.16 and +5.71), S1 −0.72 (principal values −1.50, −0.78 and +0.12), S2 −0.67 (principal values −1.57, −0.68 and +0.24), S3 −1.74 (principal values −2.64, −1.75 and −0.82).", "Static permittivity, with the ions free and the cell held: 22.2 along b, and from 6.92 to 11.6 in the plane of a and c, with a mean of 13.6. For a field straight across the layers it is 6.92. Of the 3.73 that the ions add to the mean, 3.00 comes from the vibration at 278 cm⁻¹ (kinetic energy 66% Ti and 34% S). The lowest vibration that adds 0.1 or more is at 210 cm⁻¹ (99% S), and adds 0.26. The polar vibrations' mean frequency, weighted by what each adds and taken over inverse squares, is 276 cm⁻¹. That leaves out those under 210 cm⁻¹, which together add only 0.04.", "Optical vibrations at Γ, without the longitudinal shift, run from 88 to 573 cm⁻¹, and number 21. The lowest one's kinetic energy is 89% S and 11% Ti, and the highest one's 98% S. With the field that a long polar wave brings, the highest frequency in any direction is 573 cm⁻¹."], "on_the_method": {"caveats": ["In r²SCAN+D3, whose gaps are usually too narrow, the least direct gap is only 0.52 eV, so the index and the figures that follow from it may be too large."]}}, "run_times": {"this_calculation": ["Our DFT code, r²SCAN+D3 DFPT Γ-point phonons, permittivity and Born charges with their ground state (8 atoms, 288 k-points, 990-point k-mesh for the density and further k-points of its own for the field's response): 2.2 min on 16 vCPUs (AMD EPYC)."]}}